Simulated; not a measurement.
{"formula": "TiTa6Ru2", "space_group": "C2/m", "property": "orbital make-up of the electronic states", "method": {"name": "r²SCAN, with Löwdin's projections of the states", "program": "our DFT code", "known_error": "In our tests on 61 crystals, our DFT code and VASP agreed within 0.05 eV on a centre and 1 point on a share nine times in ten, but another choice of orbitals often changes a share by 10 to 60% of itself, and typically moves a centre by 0.1 eV, or by 0.3 for an early metal's d and 0.7 for a metal's p."}, "notes": ["Our DFT code projects the states on free atoms' orbitals, made orthogonal by Löwdin's method, and our own script averages over energy, so counts and shares are approximate.", "A shell's centre is the mean energy of the middle 80% of its filled states, over all its element's atoms, and its marks are the means around their 10% and 90% points. Its count includes its share of the bonds, so a formally empty shell has one too.", "Energies are from the Fermi level, and states are counted down to −12 eV, or −17 for Ti 3d and Ta 5d. A shell may have gaps between its marks, so its centre is a mean and needn't be a level. Weight in a distant band can pull a mark far out, and the centre too.", "Densities of states are of both spins, and are converged to about 5%, except beside narrow peaks and in dips. Those at the Fermi level are averaged over about 0.1 eV, so beside a steep edge they take in its tail.", "The rest of the states lies in shells that aren't named, such as most elements' outer s, or in no orbital, as between the atoms. Most metals' empty p shells aren't projected on, so their neighbours' counts and shares take in part of that weight.", "These states are calculated without spin–orbit coupling, which would split Ta 5d."], "values": {"filled_shells": {"Ti 3d": {"electrons_per_atom": 2.8, "centre_eV": -1.91, "lower_mark_eV": -4.0, "upper_mark_eV": -0.4}, "Ta 5d": {"electrons_per_atom": 4.0, "centre_eV": -2.23, "lower_mark_eV": -4.4, "upper_mark_eV": -0.5}, "Ru 4d": {"electrons_per_atom": 7.3, "centre_eV": -2.99, "lower_mark_eV": -4.4, "upper_mark_eV": -1.5}}, "states_at_the_fermi_level_per_eV_per_atom": 0.61, "mean_states_per_eV_per_atom_in_ranges_from_the_fermi_level": {"−1.5 to 0 eV": 0.96, "−0.3 to 0 eV": 0.69, "0 to 0.3 eV": 0.54, "0 to 1.5 eV": 0.78}, "shares_at_the_fermi_level_percent": {"Ta 5d": 64, "Ti 3d": 11, "Ru 4d": 8, "the rest": 17}, "states_at_the_fermi_level_per_eV_per_atom_of_its_element": {"Ti 3d": 0.61, "Ta 5d": 0.58, "Ru 4d": 0.22}}, "structure": {"cell": {"a": 10.32, "b": 3.181, "c": 9.733, "beta": 109.72}, "sites": [["Ti", "2a", 0, 0, 0], ["Ta", "4i", 0.0034, 0, 0.3286], ["Ta", "4i", 0.3266, 0, 0.1116], ["Ta", "4i", 0.3297, 0, 0.4372], ["Ru", "4i", 0.3376, 0, 0.7824]], "relaxed_in": "r²SCAN", "starting_structure": "a calculated one from the Alexandria database"}, "ground_state": {"method": "r²SCAN", "program": "our DFT code", "energy_above_hull_meV_per_atom": 41, "magnetic_order": "none"}, "notes_on_the_results": {"notes": ["Within 1.5 eV of the Fermi level the density of states, per eV and atom and averaged over about 0.1 eV, is highest (1.23) at +1.45 eV. Within 1.5 eV of the Fermi level it is lowest (0.46) at +0.55 eV."]}, "run_times": {"this_property": ["Our DFT code, r²SCAN single point with density of states (9 atoms, 12×12×12 k-mesh, 22×22×22 k-mesh for the density of states): 3.7 min on 16 vCPUs (AMD EPYC)."]}}